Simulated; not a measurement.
{"material": "amorphous SiO₂/largely crystalline HfO₂ with an oxide layer of 75% U and 25% B", "family": "dipole layers between amorphous silica and largely crystalline hafnia", "design": {"dopant": "U", "codopant": "B", "share": 25}, "added_cations_1e14_per_cm2": {"B": 1.81, "U": 5.44}, "method": "Learned potentials made this structure. NEP89 quenched the two films, and PET-MAD relaxed them, and then, with every mass set to 25 u, melted the middle of the stack at 5000 K, held it at 3200 K for 4.5 ps, cooled it to 1400 K in 9 ps and then to 100 K, and relaxed it. r²SCAN at 500 eV (PAW, Γ point, dipole correction) then relaxed it for up to 12 steps, towards 0.12 eV/Å. Atoms tagged 0 stayed where the potentials put them, and those tagged 2 moved as one body. The undoped stacks' and crystalline oxides' values were calculated beforehand in the DFT code, with the same PAW files. A threshold shift is the vacuum step of a blank, which is the same stack with a layer of HfO₂, less this stack's.", "check_against_measurements": "This method missed its check: for six elements, differences between mean shifts were 0.32 V off, where 0.25 was allowed and predicting no change gives 0.44. That supports a large change's direction, and not its size. The other quantities are unchecked. No measured shift was compared for B. No measured shift was compared for U.", "limits": "There is no silicon channel, gate metal or fixed charge, and the layer was put at the interface by hand. The potentials have no explicit long-range electrostatics. PET-MAD's energies favour large dipoles more than r²SCAN's do, so it probably exaggerates differences between layers. The slab's free faces can set its gap. The melt's height is fixed by an assumed volume for each oxide, which the added thickness mostly repeats.", "note": "This is one small glass. Its step scatters from glass to glass by 0.6 to 1.2 V, depending on the layer, so only the mean of many is a prediction. A state's shares are as the DFT code divides it among the atoms, and another division would give other shares.", "zero_of_the_shifts": "The blank only adds HfO₂ to HfO₂, which should shift nothing, yet its vacuum step lies 0.26 ± 0.05 V from that of the stack with no layer, for an unknown cause. So the zero of these shifts is unsure by about that much, and those from the blank were mostly more negative than the measured ones.", "threshold_shift_of_all_cells_V": {"mean": -0.336, "standard_error": 0.064, "cells": 117, "mean_from_the_stack_with_no_layer": -0.076}, "left_out_of_the_mean_because": "the gap was under 0.2 eV", "r2SCAN": {"vacuum_step_hafnia_less_silica_eV": -1.212, "slab_gap_eV": 0.024, "highest_filled_state_shares": {"Si": 0.04, "O": 0.96, "Hf": 0.0, "B": 0.0, "U": 0.0}, "lowest_empty_state_shares": {"Si": 0.0, "O": 0.1, "Hf": 0.01, "B": 0.0, "U": 0.89}, "threshold_shift_V": 0.816, "largest_force_left_eV_per_angstrom": 0.082, "dopants": {"B": {"effective_coordination_number": 2.98, "oxygen_bond_angstrom": 1.366, "share_of_its_oxygens_on_Si": 0.6, "share_of_its_oxygens_on_Hf": 0.2}, "U": {"effective_coordination_number": 4.42, "oxygen_bond_angstrom": 2.018, "share_of_its_oxygens_on_Si": 0.2, "share_of_its_oxygens_on_Hf": 0.6}}, "Si_O_Si_bridges": 42, "oxygens_on_one_Si": 12, "O_O_bonds": 0}, "structure_from_the_learned_potentials": {"cell_angstrom": [10.5, 10.5, 31.0], "elements": "Si O O Si Si Si Si O O Si Si O Si O O O O O O Si O O Si O O O O Si O Si O Si O O O O O O Si O O O Si O Si O Si Si O Si O Si Si O O Si O O O O O O O Si O Si O O O O O O O O O O Hf O O O O O O Hf Hf O Hf Hf Hf Hf O Hf O O Hf Hf Hf O O O O O O Hf Hf O O O O O O O Hf O O Hf O O O O O Hf O Hf O O O O O O O Hf O Hf O Hf Hf O O O Hf O Hf Hf O O O O O B O O O O O O U O U O O B O U O O O O U U O O U", "tags": "11100111110010101000110110011010100010101011100001110010100110110111010111121121121111111211121121112122112111212211122121112212122112112111221111111111111111111111111111111", "positions_angstrom": [[0.148, 0.426, 10.972], [4.358, 4.746, 10.401], [5.784, 3.668, 12.753], [3.596, 3.694, 6.497], [5.059, 10.08, 8.317], [7.152, 4.591, 12.841], [0.49, 5.433, 16.406], [10.2, 9.796, 12.049], [10.154, 1.892, 11.516], [10.358, 8.171, 15.058], [6.963, 6.134, 8.084], [6.933, 4.547, 8.375], [9.646, 8.27, 12.153], [4.485, 0.013, 5.107], [6.467, 2.731, 15.294], [4.47, 0.942, 7.621], [9.935, 0.045, 9.576], [0.477, 1.61, 7.764], [4.698, 9.013, 7.169], [1.615, 8.083, 6.956], [1.684, 1.096, 18.697], [10.185, 5.99, 9.225], [4.222, 6.594, 6.45], [10.492, 4.574, 11.514], [8.375, 3.619, 10.386], [10.227, 4.294, 7.106], [6.672, 10.283, 8.484], [4.647, 7.81, 12.812], [8.409, 3.905, 19.167], [5.058, 1.201, 6.104], [7.113, 5.762, 11.735], [3.952, 9.093, 5.705], [8.216, 8.174, 11.42], [4.401, 7.62, 5.169], [2.312, 8.982, 5.747], [0.42, 6.954, 6.884], [4.115, 3.26, 16.805], [8.428, 6.353, 7.382], [4.389, 3.368, 9.541], [5.656, 6.439, 7.192], [0.119, 7.205, 11.474], [4.059, 3.789, 8.045], [3.322, 0.676, 10.562], [3.427, 2.183, 10.05], [7.292, 3.277, 9.267], [4.502, 2.638, 5.653], [7.608, 0.792, 7.585], [0.862, 3.185, 7.581], [8.03, 2.126, 8.456], [6.971, 7.235, 11.035], [7.59, 4.659, 16.735], [0.455, 5.858, 10.629], [9.959, 5.845, 7.622], [2.048, 3.235, 6.481], [9.488, 7.86, 13.729], [10.395, 0.1, 8.018], [6.862, 7.02, 9.441], [1.39, 3.783, 9.008], [3.802, 5.15, 5.849], [4.181, 10.065, 9.698], [3.608, 9.021, 13.052], [8.996, 0.065, 7.156], [10.426, 2.847, 17.493], [3.256, 5.341, 11.42], [0.916, 9.347, 7.757], [9.455, 3.352, 11.546], [5.872, 2.732, 9.794], [3.827, 6.49, 12.401], [6.688, 1.162, 6.268], [2.056, 5.937, 10.557], [2.917, 7.122, 7.365], [5.451, 7.595, 14.215], [3.972, 7.392, 22.65], [3.994, 10.079, 22.131], [1.567, 0.791, 21.512], [6.875, 0.188, 25.893], [7.94, 5.815, 18.436], [9.105, 7.681, 18.833], [8.805, 5.964, 24.253], [1.602, 3.456, 21.236], [8.464, 3.59, 12.858], [10.069, 3.924, 23.512], [2.389, 6.348, 19.046], [3.198, 7.136, 20.893], [0.545, 7.053, 19.418], [9.253, 7.47, 22.14], [2.881, 2.076, 20.14], [6.548, 2.844, 19.513], [0.351, 2.257, 22.458], [5.402, 5.764, 24.763], [10.359, 5.453, 20.601], [5.78, 2.113, 22.822], [0.569, 6.9, 15.764], [3.715, 9.355, 24.721], [0.149, 0.217, 19.632], [10.489, 5.874, 22.819], [7.741, 7.542, 23.547], [6.959, 9.393, 19.396], [6.273, 1.277, 20.809], [2.868, 4.114, 12.419], [6.787, 4.765, 25.737], [1.068, 0.743, 15.773], [0.507, 7.465, 24.017], [5.635, 9.806, 24.703], [10.432, 3.709, 19.372], [3.947, 5.235, 21.026], [7.549, 2.63, 23.804], [6.441, 5.999, 23.013], [6.729, 8.473, 21.911], [3.976, 2.332, 21.839], [2.127, 2.427, 23.638], [9.648, 9.729, 21.114], [2.879, 0.499, 23.466], [6.2, 7.834, 24.873], [9.176, 0.037, 18.329], [5.967, 5.444, 21.167], [6.566, 3.657, 21.453], [6.52, 0.22, 23.086], [4.761, 4.051, 23.74], [5.392, 9.792, 17.338], [3.648, 6.495, 25.265], [3.047, 3.984, 22.746], [9.983, 2.092, 20.525], [8.213, 8.375, 20.552], [8.684, 9.221, 24.164], [10.028, 0.756, 23.608], [9.371, 8.777, 16.185], [9.04, 2.351, 25.842], [2.111, 3.527, 18.79], [1.976, 5.59, 23.231], [4.595, 1.241, 24.29], [1.786, 2.28, 16.78], [4.688, 1.078, 14.603], [8.317, 0.88, 24.724], [2.877, 8.493, 16.855], [10.335, 9.205, 23.006], [8.441, 4.007, 24.938], [7.475, 6.468, 20.318], [6.758, 1.747, 17.814], [3.423, 0.871, 16.952], [2.598, 7.623, 24.021], [1.594, 9.554, 23.769], [5.506, 9.894, 20.974], [5.977, 6.23, 15.478], [7.303, 10.474, 15.864], [10.266, 5.573, 17.935], [1.933, 4.755, 16.627], [7.127, 7.209, 17.03], [1.282, 7.52, 21.335], [3.274, 10.332, 13.016], [4.394, 8.323, 19.882], [2.287, 0.402, 13.755], [9.212, 1.856, 14.908], [2.484, 2.871, 14.835], [7.291, 5.254, 14.308], [4.639, 6.153, 17.114], [5.51, 1.202, 16.313], [10.091, 4.555, 15.41], [3.358, 9.6, 18.166], [1.747, 0.306, 10.689], [4.02, 0.312, 19.577], [1.447, 10.446, 14.75], [4.578, 4.94, 14.771], [7.813, 9.32, 17.362], [1.032, 9.16, 14.632], [5.684, 8.044, 11.591], [3.884, 0.688, 12.1], [6.037, 4.917, 19.038], [4.08, 3.232, 13.848], [8.484, 3.263, 15.699], [1.197, 9.001, 19.116], [4.526, 2.943, 19.314], [3.692, 4.75, 18.026]]}, "structure_after_r2SCAN": {"cell_angstrom": [10.5, 10.5, 31.0], "elements": "Si O O Si Si Si Si O O Si Si O Si O O O O O O Si O O Si O O O O Si O Si O Si O O O O O O Si O O O Si O Si O Si Si O Si O Si Si O O Si O O O O O O O Si O Si O O O O O O O O O O Hf O O O O O O Hf Hf O Hf Hf Hf Hf O Hf O O Hf Hf Hf O O O O O O Hf Hf O O O O O O O Hf O O Hf O O O O O Hf O Hf O O O O O O O Hf O Hf O Hf Hf O O O Hf O Hf Hf O O O O O B O O O O O O U O U O O B O U O O O O U U O O U", "tags": "11100111110010101000110110011010100010101011100001110010100110110111010111121121121111111211121121112122112111212211122121112212122112112111221111111111111111111111111111111", "positions_angstrom": [[0.174, 0.339, 10.984], [4.399, 4.671, 10.45], [5.868, 3.511, 12.742], [3.596, 3.694, 6.497], [5.059, 10.08, 8.317], [7.216, 4.468, 12.859], [0.567, 5.251, 16.494], [10.255, 9.698, 12.066], [10.172, 1.805, 11.515], [10.45, 7.986, 15.14], [6.963, 6.134, 8.084], [6.933, 4.547, 8.375], [9.736, 8.161, 12.184], [4.485, 0.013, 5.107], [6.509, 2.529, 15.329], [4.47, 0.942, 7.621], [9.958, 0.001, 9.583], [0.477, 1.61, 7.764], [4.698, 9.013, 7.169], [1.615, 8.083, 6.956], [1.752, 0.881, 18.82], [10.222, 5.958, 9.227], [4.222, 6.594, 6.45], [10.511, 4.485, 11.496], [8.343, 3.562, 10.424], [10.227, 4.294, 7.106], [6.672, 10.283, 8.484], [4.724, 7.692, 12.916], [8.435, 3.706, 19.242], [5.058, 1.201, 6.104], [7.15, 5.668, 11.796], [3.952, 9.093, 5.705], [8.289, 8.048, 11.491], [4.401, 7.62, 5.169], [2.312, 8.982, 5.747], [0.42, 6.954, 6.884], [4.185, 3.087, 16.969], [8.428, 6.353, 7.382], [4.383, 3.327, 9.534], [5.656, 6.439, 7.192], [0.199, 7.112, 11.475], [4.059, 3.789, 8.045], [3.339, 0.633, 10.596], [3.43, 2.146, 10.089], [7.282, 3.267, 9.261], [4.502, 2.638, 5.653], [7.608, 0.792, 7.585], [0.862, 3.185, 7.581], [8.03, 2.126, 8.456], [7.028, 7.142, 11.086], [7.567, 4.532, 16.798], [0.508, 5.759, 10.616], [9.959, 5.845, 7.622], [2.048, 3.235, 6.481], [9.639, 7.735, 13.767], [10.395, 0.1, 8.018], [6.879, 6.967, 9.489], [1.39, 3.783, 9.008], [3.802, 5.15, 5.849], [4.21, 10.05, 9.718], [3.741, 8.945, 13.168], [8.996, 0.065, 7.156], [10.488, 2.654, 17.605], [3.317, 5.252, 11.492], [0.916, 9.347, 7.757], [9.477, 3.264, 11.526], [5.867, 2.687, 9.759], [3.866, 6.406, 12.476], [6.688, 1.162, 6.268], [2.111, 5.816, 10.628], [2.917, 7.122, 7.365], [5.5, 7.388, 14.326], [4.015, 7.196, 22.785], [4.051, 9.894, 22.273], [1.617, 0.59, 21.638], [6.922, -0.018, 26.042], [7.94, 5.613, 18.554], [9.14, 7.453, 18.964], [8.852, 5.758, 24.402], [1.654, 3.249, 21.402], [8.535, 3.486, 12.88], [10.116, 3.718, 23.66], [2.45, 6.155, 19.16], [3.233, 6.936, 21.037], [0.59, 6.832, 19.53], [9.295, 7.254, 22.283], [2.913, 1.866, 20.308], [6.573, 2.639, 19.659], [0.394, 2.067, 22.621], [5.449, 5.559, 24.911], [10.402, 5.242, 20.689], [5.827, 1.918, 22.979], [0.685, 6.71, 15.829], [3.762, 9.15, 24.87], [0.212, 0.01, 19.787], [10.534, 5.68, 22.981], [7.788, 7.337, 23.696], [7.026, 9.195, 19.534], [6.327, 1.08, 20.951], [2.984, 4.004, 12.512], [6.834, 4.56, 25.886], [1.097, 0.694, 15.8], [0.554, 7.259, 24.166], [5.682, 9.601, 24.851], [10.456, 3.499, 19.476], [3.993, 5.045, 21.161], [7.596, 2.425, 23.952], [6.489, 5.795, 23.156], [6.787, 8.264, 22.046], [4.026, 2.139, 21.986], [2.174, 2.222, 23.786], [9.702, 9.514, 21.253], [2.926, 0.293, 23.614], [6.247, 7.629, 25.022], [9.269, -0.237, 18.45], [6.011, 5.257, 21.322], [6.61, 3.468, 21.583], [6.567, 0.014, 23.234], [4.808, 3.845, 23.888], [5.432, 9.608, 17.451], [3.695, 6.29, 25.414], [3.094, 3.783, 22.899], [10.041, 1.889, 20.645], [8.265, 8.154, 20.689], [8.73, 9.016, 24.313], [10.074, 0.55, 23.757], [9.374, 8.477, 16.261], [9.086, 2.146, 25.991], [2.153, 3.328, 18.951], [2.022, 5.384, 23.379], [4.642, 1.036, 24.438], [1.858, 2.133, 16.88], [4.773, 0.821, 14.702], [8.364, 0.674, 24.872], [2.908, 8.316, 17.023], [10.382, 9.001, 23.162], [8.488, 3.801, 25.087], [7.506, 6.26, 20.443], [6.783, 1.578, 17.92], [3.46, 0.665, 17.036], [2.645, 7.417, 24.169], [1.64, 9.348, 23.918], [5.571, 9.693, 21.128], [6.03, 6.012, 15.577], [7.377, 10.288, 15.988], [10.334, 5.396, 18.011], [1.976, 4.498, 16.731], [7.122, 7.037, 17.177], [1.311, 7.279, 21.477], [3.333, 10.229, 13.078], [4.439, 8.124, 20.027], [2.311, 0.257, 13.806], [9.212, 1.747, 14.938], [2.677, 2.706, 14.906], [7.342, 5.069, 14.363], [4.648, 5.888, 17.163], [5.549, 1.0, 16.419], [10.14, 4.391, 15.492], [3.393, 9.42, 18.326], [1.777, 0.233, 10.725], [4.074, 0.116, 19.731], [1.492, 10.336, 14.83], [4.694, 4.679, 14.813], [7.854, 9.113, 17.477], [1.108, 9.035, 14.829], [5.761, 7.941, 11.703], [3.896, 0.618, 12.151], [6.06, 4.724, 19.162], [4.204, 3.019, 13.843], [8.495, 3.152, 15.728], [1.28, 8.788, 19.297], [4.566, 2.743, 19.474], [3.743, 4.554, 18.211]]}, "run_times": ["melt and quench of 2 cells with the learned potential PET-MAD, 64 runs (173 atoms): 2,401 to 6,276 s each on 4 vCPUs (AMD EPYC, Intel Xeon).", "r²SCAN relaxation, 126 runs (173 atoms): 574 to 7,458 s each on 16 vCPUs (AMD EPYC, Intel Xeon).", "HSE06 single point, 4 runs (173 atoms): 693 to 2,666 s each on 16 vCPUs (AMD EPYC, Intel Xeon)."]}